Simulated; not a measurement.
{"formula": "AgFeP2O7", "space_group": "P2_1/c", "property": "effective masses", "method": {"name": "r²SCAN+U without spin–orbit coupling or phonons, as the bare bands' conductivity masses, averaged over each edge's carriers at 300 K", "program": "The DFT code and BoltzTraP2 26.3.1"}, "notes": ["A carrier's mass is the harmonic mean over directions.", "The distance to the next band is the least at one k-point, among the states within 0.1 eV of the edge.", "The moments are held in their order, which a real crystal may have lost at 300 K. Another order, even of nearly the same energy, can halve or double a heavy mass.", "Values are capped at 50 mₑ. A heavier mass is only rough, and the interpolation's noise can make it far too light.", "These masses can depend strongly on the U, and with the same U two codes differed by a quarter in one of our tests. Real carriers in such a crystal may hop as small polarons, which are left out.", "Coordinates of k are in the reciprocal axes of the conventional cell.", "The remaining notes are on the crystal's structure and ground state.", "In our tests on oxides, the gap in r²SCAN with a U missed measured ones by 0.5 eV on average, and was about as often too wide as too narrow.", "r²SCAN+U can choose the wrong magnetic order, or give one to a crystal that really has none."], "caution": "Some of these results are doubtful; see the notes after them.", "structure": {"cell": {"a": 7.362, "b": 8.016, "c": 9.606, "beta": 111.85}, "sites": [["Ag", "4e", 0.2009, 0.0259, 0.1841], ["Fe", "4e", 0.2405, 0.008, 0.7478], ["P", "4e", 0.1754, 0.7079, 0.9521], ["P", "4e", 0.4235, 0.2465, 0.0428], ["O", "4e", 0.0366, 0.5843, 0.8456], ["O", "4e", 0.141, 0.6114, 0.3962], ["O", "4e", 0.1879, 0.6973, 0.113], ["O", "4e", 0.311, 0.2094, 0.8785], ["O", "4e", 0.3133, 0.1336, 0.6028], ["O", "4e", 0.3821, 0.6536, 0.9446], ["O", "4e", 0.4887, 0.0892, 0.1393]], "relaxed_in": "r²SCAN+U (U = 2.5 eV on Fe)", "starting_structure": "a measured one from the Crystallography Open Database"}, "values": {"electron_mass_mₑ": "over 50", "electron_masses_by_direction_mₑ": {"at 12° from [101]": 46, "at 4° from [10−1]": "over 50", "along b": "over 50"}, "electron_density_of_states_mass_mₑ": 31, "effective_density_of_conduction_states_at_300_K_per_cm3": 4.2e+21, "conduction_bottom_at": "zone-boundary point k = (0, 0.5, 0.5)", "distance_to_the_next_conduction_band_of_its_spin_eV": 0.0, "hole_mass_mₑ": 20, "hole_masses_by_direction_mₑ": {"at 12° from a": 15, "along b": 17, "at 12° from the normal to the ab plane": 36}, "hole_density_of_states_mass_mₑ": 13, "effective_density_of_valence_states_at_300_K_per_cm3": 1.2e+21, "valence_top_at": "zone-boundary point k = (0, 0.5, 0)", "distance_to_the_next_valence_band_of_its_spin_eV": 0.0}, "ground_state": {"method": "r²SCAN+U", "program": "dft", "energy_above_hull_meV_per_atom": 0, "magnetic_order": "antiferromagnetic"}, "notes_on_the_results": {"notes": ["The conduction band comes within 0.02 eV of its bottom at the zone-boundary point k = (0, 0.5, 0) too.", "Electrons, whose edge lies at the zone-boundary point k = (0, 0.5, 0.5): 45.5 mₑ at 12° from [101], 90 at 4° from [10−1] and 2100 along b, with a harmonic mean of 90. Their band comes within 0.02 eV of that edge at the zone-boundary point k = (0, 0.5, 0), where the gap counts as direct. Their density-of-states mass, with all bands and valleys, is 30.5 mₑ. At the edge's own wavevector, the next band of its spin lies 0.04 eV higher. Among the states within 0.1 eV of the edge, that vertical distance falls to zero."], "on_the_method": {"known_error": "We have no test on magnets or on bands as narrow as its electrons' and holes', whose masses depend strongly on the functional and the U, and whose real carriers often hop as small polarons."}}, "run_times": {"this_property": ["r²SCAN+U single point with band energies, 7 runs (44 atoms, 72 k-points, spin-polarised): from 69 s (bands at 61 k-points) to 3.4 min (bands at 143 k-points) on 16 vCPUs (AMD EPYC), summing to 18 min.", "BoltzTraP2, band interpolation and Boltzmann transport (44 atoms, 28 bands, 307 irreducible k-points): 9 s on 4 vCPUs (AMD EPYC).", "Together these used 4.7 vCPU-hours."]}}